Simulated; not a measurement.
{"formula": "C10H20O2", "space_group": "P2_1", "property": "relaxed structure and formation energy", "method": {"name": "r²SCAN+rVV10", "program": "dft", "known_error": "On molecular and organic crystals with hydrogen in our tests, none with a Hubbard U, it put 14 formation energies 0.1 eV per atom below their measured enthalpies, and made volumes 5% too small, on average. Its competing phases and elements may have used any of our builds. Put on one zero, their energies agreed within 0.13 meV per atom in nine of ten, but about one magnetic run in fifty ended in another state."}, "notes": ["The hull is built from a list of measured and predicted phases of these elements, in the same method. Most of those were relaxed by a learned potential and then loosely by DFT, which in a few left the potential's cell as it was.", "The formation energy leaves out zero-point energy, which matters with so much hydrogen.", "The cohesive energy is relative to free atoms, and not to free molecules.", "An organic compound can lie far above the hull and still keep, since its bonds change only over high barriers.", "The groups are judged by their atoms' distances, and leave out bonds to metals.", "A label such as C1 counts that element's sites, in the structure's order.", "The formation energy is relative to graphite, H₂ molecules and O₂ molecules.", "Our list of phases has no other structure of this formula, so none was compared.", "In a crystal of molecules, the gap in r²SCAN+rVV10 was typically 35 to 45% narrower than by G₀W₀ in our tests."], "values": {"formation_energy_eV_per_atom": -0.285, "energy_above_hull_meV_per_atom": 76, "cohesive_energy_eV_per_atom": 4.33, "band_gap_eV": 6.04, "gap_is_direct": true, "least_direct_gap_eV": 6.04, "density_g_per_cm3": 1.19, "volume_Å3_per_atom": 7.51, "magnetic_order": "none", "covalent_groups_of_non_metals_per_formula_unit": {"C10H20O2": 1}, "dimensions_of_bonding": 0, "is_polar": true, "nearest_neighbours_Å": {"H–O": 0.99, "C–H": 1.09}, "neighbours": {"C1": "2 H at 1.09 and 1.10 Å (108° apart), 1 O at 1.42 Å and 1 C at 1.53 Å (O–C–C 110°)", "C2 and C6": "3 H at 1.09 to 1.10 Å and 1 C at 1.52 to 1.53 Å", "C3, C5 and C9": "1 H at 1.10 Å and 3 C at 1.52 to 1.55 Å", "C4": "1 H at 1.10 Å, 1 O at 1.43 Å and 2 C at 1.52 and 1.53 Å", "C7, C8 and C10": "2 H at 1.10 Å (106 to 107° apart) and 2 C at 1.52 to 1.53 Å (C–C–C 112 to 113°)", "H1 and H6": "1 O at 0.99 Å, facing 1 O at 1.61 to 1.63 Å (O–H···O 173 to 176°)", "H2, H3, H4, H5, H7, H8, H9, H10, H11, H12, H13, H14, H15, H16, H17, H18, H19 and H20": "1 C at 1.09 to 1.10 Å", "O1 and O2": "1 H at 0.99 Å and 1 C at 1.42 to 1.43 Å"}, "lowest_mixture_of_other_formulas": [{"formula": "CH4", "space_group": "I-43m", "share_of_atoms": 0.625, "formation_energy_eV_per_atom": -0.258, "structure_is_from": "the Materials Project"}, {"formula": "H2O", "space_group": "R-3", "share_of_atoms": 0.188, "formation_energy_eV_per_atom": -1.067, "structure_is_from": "the Materials Project"}, {"formula": "C", "share_of_atoms": 0.188}], "energy_above_that_mixture_meV_per_atom": 76}, "structure": {"cell": {"a": 8.284, "b": 6.473, "c": 9.412, "beta": 107.88}, "sites": [["C", "2a", -0.0076, -0.0008, 0.2245], ["C", "2a", 0.1143, 0.2138, 0.4527], ["C", "2a", 0.1562, 0.0764, 0.3369], ["C", "2a", 0.2509, 0.4103, 0.2362], ["C", "2a", 0.2762, 0.178, 0.2598], ["C", "2a", 0.3273, 0.0487, 0.8386], ["C", "2a", 0.3699, 0.5, 0.1569], ["C", "2a", 0.4155, 0.727, 0.7303], ["C", "2a", 0.4442, 0.9586, 0.7577], ["C", "2a", 0.4626, 0.1345, 0.3452], ["H", "2a", 0.017, 0.3862, 0.9764], ["H", "2a", 0.0765, 0.6277, 0.8429], ["H", "2a", 0.0455, 0.1269, 0.5152], ["H", "2a", 0.0347, 0.3432, 0.3982], ["H", "2a", 0.089, 0.4313, 0.7153], ["H", "2a", 0.0576, 0.6004, 0.1522], ["H", "2a", 0.2214, 0.9375, 0.3942], ["H", "2a", 0.1939, 0.0216, 0.7777], ["H", "2a", 0.2282, 0.2768, 0.5334], ["H", "2a", 0.2492, 0.1075, 0.1487], ["H", "2a", 0.2777, 0.4862, 0.3457], ["H", "2a", 0.284, 0.6987, 0.6625], ["H", "2a", 0.3461, 0.2153, 0.8548], ["H", "2a", 0.3521, 0.9774, 0.9488], ["H", "2a", 0.3389, 0.4305, 0.0453], ["H", "2a", 0.3465, 0.6665, 0.1412], ["H", "2a", 0.4164, 0.0337, 0.6481], ["H", "2a", 0.4326, 0.6499, 0.8379], ["H", "2a", 0.4811, 0.967, 0.3575], ["H", "2a", 0.4918, 0.1972, 0.4588], ["O", "2a", 0.0284, 0.8456, 0.1302], ["O", "2a", 0.0776, 0.4489, 0.1531]], "relaxed_in": "r²SCAN+rVV10", "before_relaxation": {"source": "a measured one from the Crystallography Open Database", "space_group": "P2_1", "cell": {"a": 8.571, "b": 6.467, "c": 9.85, "beta": 106.78}, "sites": [["C", "2a", 0.0011, 0, 0.223], ["C", "2a", 0.1209, 0.2042, 0.4416], ["C", "2a", 0.1582, 0.0707, 0.327], ["C", "2a", 0.2566, 0.4032, 0.2306], ["C", "2a", 0.2775, 0.1717, 0.2562], ["C", "2a", 0.3288, 0.0325, 0.8354], ["C", "2a", 0.3757, 0.4879, 0.1577], ["C", "2a", 0.4232, 0.716, 0.731], ["C", "2a", 0.4471, 0.9462, 0.7594], ["C", "2a", 0.455, 0.1284, 0.3396], ["H", "2a", 0.0129, 0.3813, 0.9528], ["H", "2a", 0.0534, 0.6175, 0.8318], ["H", "2a", 0.059, 0.125, 0.4904], ["H", "2a", 0.0591, 0.3231, 0.3986], ["H", "2a", 0.0702, 0.4438, 0.7256], ["H", "2a", 0.077, 0.5677, 0.1395], ["H", "2a", 0.2123, 0.946, 0.3746], ["H", "2a", 0.2188, 0.0057, 0.7795], ["H", "2a", 0.2211, 0.2483, 0.5079], ["H", "2a", 0.2589, 0.1062, 0.1632], ["H", "2a", 0.2762, 0.4724, 0.3225], ["H", "2a", 0.3136, 0.6915, 0.6704], ["H", "2a", 0.3449, 0.179, 0.8481], ["H", "2a", 0.3484, 0.9671, 0.9263], ["H", "2a", 0.3535, 0.4259, 0.0644], ["H", "2a", 0.3594, 0.6359, 0.1452], ["H", "2a", 0.4254, 0.0165, 0.6677], ["H", "2a", 0.4349, 0.6444, 0.8199], ["H", "2a", 0.4708, 0.9801, 0.3501], ["H", "2a", 0.4764, 0.1875, 0.4337], ["O", "2a", 0.0306, 0.8465, 0.1295], ["O", "2a", 0.0917, 0.4426, 0.1491]]}}, "measured": ["Measured at 291 K: a = 8.571 Å, b = 6.467 Å, c = 9.850 Å and β = 106.78° (Acta Crystallographica C, 2000; COD 2011280). The relaxed volume is 8.1% smaller. In the measured cell, the relaxed fractional coordinates put every atom but H within 0.14 Å of its measured place, and every H within 0.31 Å. A measured place of H is often rough, above all where it was found with X-rays, which hardly see H and put it too near the atom that it is bonded to."], "notes_on_the_results": {"notes": ["DFT reaches this structure both by itself and after a learned potential has taken the relaxation's first steps. No distortion of lower symmetry was looked for, except any that an order of spins or orbitals brings, so the crystal may be unstable against one.", "Its volume ends 8% smaller than in the measured structure from which it began. The calculation leaves out thermal and zero-point expansion.", "The strongest bonds, judged by their lengths, form separate C₁₀H₂₀O₂ groups, and the shortest contact between those is H–O at 1.61 Å. Between atoms other than H it is O–O at 2.60 Å.", "No moments survive from a start with parallel spins.", "The band gap is direct, at a point near k = (0, 0.39, 0.5). The valence bands are as high at a point near k = (0, 0.39, 0), to within 0.01 eV. Here k is in the reciprocal axes of the conventional cell."]}, "run_times": {"relaxation_and_ground_state": ["The learned potential PET-MAD, first guess at the structure, which DFT may not use (64 atoms): 37 s on 4 vCPUs (Intel Xeon).", "r²SCAN+rVV10 single point, 2 runs (64 atoms, spin-polarised): 24 s (24 k-points) and 30 s (18 k-points) on 16 vCPUs (Intel Xeon).", "r²SCAN+rVV10 relaxation, 4 runs (64 atoms): from 17 s (18 k-points, 5 steps) to 38 s (24 k-points, 10 steps) on 16 vCPUs (Intel Xeon), summing to 1.8 min.", "r²SCAN+rVV10 single point with band energies, 2 runs (64 atoms, 24 k-points): 27 s (bands at 43 k-points) and 37 s (bands at 63 k-points) on 16 vCPUs (Intel Xeon).", "Together these used 63 vCPU-minutes."]}}